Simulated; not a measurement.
{"formula": "ZnTiN2", "space_group": "P3m1", "property": "orbital make-up of the electronic states", "method": {"name": "r²SCAN, with Löwdin's projections of the states", "program": "our DFT code", "known_error": "In our tests on 61 crystals, our DFT code and VASP agreed within 0.05 eV on a centre and 1 point on a share nine times in ten, but another choice of orbitals often changes a share by 10 to 60% of itself, and typically moves a centre by 0.1 eV, or by 0.3 for an early metal's d and 0.7 for a metal's p."}, "notes": ["Our DFT code projects the states on free atoms' orbitals, made orthogonal by Löwdin's method, and our own script averages over energy, so counts and shares are approximate.", "A shell's centre is the mean energy of the middle 80% of its filled states, over all its element's atoms, and its marks are the means around their 10% and 90% points. Its count includes its share of the bonds, so a formally empty shell has one too.", "What a shell has below the lowest energy that is counted, as in the 2s bands of N, O and F, is left out, so its count can be short.", "In our tests against measurement (in arXiv:1505.05245 and arXiv:2007.11150), r²SCAN put the d states of Zn and Cd 1.6 to 3.2 eV too high.", "Energies are from the valence-band top, and states are counted down to −12 eV, or −17 for Zn 3d. A shell may have gaps between its marks, so its centre is a mean and needn't be a level. Weight in a distant band can pull a mark far out, and the centre too.", "The shares of the highest filled and the lowest empty state are means over any states that are degenerate with them. Those within 0.3 eV can differ, since a flatter band nearby can outweigh that state.", "The rest of the states lies in shells that aren't named, such as most elements' outer s, or in no orbital, as between the atoms. Most metals' empty p shells aren't projected on, so their neighbours' counts and shares take in part of that weight.", "The remaining notes are on the crystal's structure and ground state.", "The gap in r²SCAN is typically 20 to 30% too narrow, by our tests."], "structure": {"cell": {"a": 3.065, "c": 5.201}, "sites": [["Zn", "1a", 0, 0, 0], ["Ti", "1b", "1/3", "2/3", 0.4513], ["N", "1a", 0, 0, 0.6289], ["N", "1c", "2/3", "1/3", 0.205]], "relaxed_in": "r²SCAN", "starting_structure": "a calculated one from the Alexandria database"}, "values": {"filled_shells": {"Zn 3d": {"electrons_per_atom": 9.9, "centre_eV": -6.52, "lower_mark_eV": -7.1, "upper_mark_eV": -4.6}, "Ti 3d": {"electrons_per_atom": 2.2, "centre_eV": -3.65, "lower_mark_eV": -6.1, "upper_mark_eV": -1.6}, "N 2p": {"electrons_per_atom": 4.4, "centre_eV": -3.35, "lower_mark_eV": -6.5, "upper_mark_eV": -1.2}}, "shares_within_0.3_eV_of_the_valence_band_top_percent": {"N 2p": 85, "Ti 3d": 7, "Zn 3d": 6, "the rest": 2}, "shares_within_0.3_eV_of_the_conduction_band_bottom_percent": {"Ti 3d": 78, "N 2p": 14, "Zn 3d": 1, "the rest": 7}, "shares_of_the_highest_filled_state_percent": {"N 2p": 89, "Zn 3d": 6, "Ti 3d": 3, "the rest": 1}, "shares_of_the_lowest_empty_state_percent": {"Ti 3d": 78, "N 2p": 15, "Zn 3d": 1, "the rest": 7}}, "ground_state": {"method": "r²SCAN", "program": "our DFT code", "energy_above_hull_meV_per_atom": 44, "magnetic_order": "none"}, "notes_on_the_results": {"notes": ["The remaining notes are on the crystal's structure and ground state.", "The crystal lies 44 meV per atom above another structure of this formula, one from the Materials Project in space group Pna2_1."]}, "run_times": {"this_property": ["Our DFT code, r²SCAN single point with density of states (4 atoms, 500 k-points, 4,851-point k-mesh for the density of states): 34 s on 4 vCPUs (AMD EPYC)."]}}